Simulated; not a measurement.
{"property": "migration barrier of a dopant or an impurity", "host": "La2O3", "host_structure": "hexagonal", "guest": "S", "defect": "interstitial S", "charge": -2, "unpaired_electrons": 0, "choice_of_charge": "A rough first look in r²SCAN tried the charges +2, 0 and −2. This one was taken as the lowest of those over part of the gap. It needn't be the stable one at a given Fermi level.", "definition": "The highest point of the lowest path that was found on which the guest can travel without end in at least one direction, counted from the defect's lowest form (a form is a relaxed local minimum), at a fixed charge and spin. As for diffusion in equilibrium, the path needn't pass through that form, though a guest that starts there has to get out of it first. The guest may take a host atom's site while that atom stays beside it (within 3.3 Å for the lowest form, unless the path has a lower one, and about 4.7 Å on the way, or 0.3 Å more in the larger cell). It leaves out the energy to form the defect, and any trapping at others.", "method": "Plane-wave PAW DFT in our DFT code, on the host's r²SCAN lattice, with the supercell fixed and all atoms free. Forms were relaxed from many starts and joined by climbing-image elastic bands, in r²SCAN at 420 eV, in 90 sites with one mean-value k-point. The search then went on from its low forms and hops in 240 sites with the Γ point. In all it took 166 relaxations and 144 bands in r²SCAN. r²SCAN's barrier is from single points on the deciding structures, at 520 eV with one mean-value k-point. HSE06's adds to each of those the change from r²SCAN to HSE06 in the 90-site cell, where both relaxed the forms and the bands. HSE06 had no search of its own. The barrier has no spin polarisation. Single points at 420 eV, with the searches' k-points, then tested the lowest form and the highest saddle against r²SCAN's triplet and, if that lay under 2.5 eV above, against a start with opposite spins. Warnings about magnetism can come from those. A charged cell has a uniform background, and no correction, which would nearly cancel in a barrier. There is no zero-point, thermal, spin–orbit or added dispersion term.", "known_errors": "Against measured barriers of interstitials, r²SCAN missed 13 in covalent semiconductors, mostly silicon, by 0.11 eV on average (at worst 0.75 too low); 5 of H, Li and He in TiO₂, SnO₂ and In₂O₃ by 0.42 eV on average (at worst 1.15 too low); and 10 loosely measured ones, most in nitrides, by 0.43 eV on average (at worst 1.15 too low). HSE06 did about as well. None was of a halogen or in HfO₂, ZrO₂ or Al₂O₃, and a measured barrier can include trapping or be along a harder direction. The search can miss a lower form or path. A second one, with other random starts and twice the effort, moved 3 of 97 barriers by over 0.1 eV. VASP, on the same structures, came within 0.02 eV of 18 r²SCAN barriers of closed-shell defects in hosts with a gap, on average, and 0.11 at worst.", "doubts": ["Some of these results are doubtful; see the notes after them."], "migration_barrier_eV": {"r2SCAN": 1.03, "HSE06": null}, "r2SCAN_barrier_is_for_travel": "within the (0 0 1) plane", "why_null": {"HSE06": "The lowest form slid away in the smaller cell, where HSE06's change is taken."}, "directions": {"about": "These are r²SCAN's as relaxed, and those by extent count from form A. Directions and planes are in the conventional cell, and stand for their equivalents, which together may span more dimensions than one path does. All but the lowest had a lighter search, and so are upper bounds.", "r2SCAN_barriers_by_extent_of_travel_eV": {"within the (0 0 1) plane": 1.02}, "if_it_never_rests_on_a_host_site": {"r2SCAN_barrier_eV": 0.96, "from_a_form_whose_r2SCAN_energy_is_eV": 0.06, "which_is": "S between the sites. Nearest to the guest are 5 La at 2.70 to 2.98 Å, 6 O at 2.90 to 3.11 Å and at least 1 La at 3.21 Å."}}, "path": {"about": "Structures and energies here are r²SCAN's as relaxed, before the final single points, and energies count from form A. A letter stands for all of a form's copies by symmetry, and a hop may be taken either way. Up to five of the lowest forms are listed, with those on the path. Other atoms than those named may lie well off their sites.", "forms": {"A": {"r2SCAN_energy_eV": 0.0, "is": "S on a site of O, with a displaced O atom 2.8 Å from it. Nearest to the guest are 6 La at 2.78 to 2.92 Å, 1 O at 2.84 Å and at least 5 O at 3.12 to 3.29 Å."}, "B": {"r2SCAN_energy_eV": 0.06, "is": "S between the sites. Nearest to the guest are 5 La at 2.70 to 2.98 Å, 6 O at 2.90 to 3.11 Å and at least 1 La at 3.21 Å."}, "C": {"r2SCAN_energy_eV": 0.19, "is": "S between the sites. Nearest to the guest are 4 La at 2.76 to 2.90 Å, 6 O at 2.96 to 3.11 Å, 2 La at 3.11 Å and 2 O at 3.42 Å."}, "D": {"r2SCAN_energy_eV": 0.27, "is": "S between the sites. Nearest to the guest are 4 La at 2.69 to 2.82 Å, 6 O at 2.78 to 3.03 Å and at least 2 La at 3.10 Å."}, "E": {"r2SCAN_energy_eV": 0.95, "is": "S between the sites. Nearest to the guest are 4 O at 2.72 Å, 6 La at 2.78 to 2.79 Å, 2 O at 2.98 Å and 2 O at 3.28 Å."}}, "hops": [{"hop": 1, "between": ["B", "B"], "largest_moves": "S by 2.8 Å, O by 1.4 Å and O by 1.4 Å", "r2SCAN_energies_along_it_eV": [0.06, 0.24, 0.3, 0.7, 1.02, 0.82, 0.37, 0.29, 0.19, 0.06], "is_the_highest": true}, {"hop": 2, "between": ["B", "B"], "largest_moves": "O by 1.1 Å, O by 1.1 Å and S by 0.7 Å", "r2SCAN_energies_along_it_eV": [0.06, 0.2, 0.2, 0.14, 0.06]}], "a_sequence_of_hops_that_repeats": [1, 2], "at_the_highest_saddle": "Nearest to the guest are 2 La at 2.57 Å, 2 O at 2.80 Å and 4 O at 3.15 Å.", "r2SCAN_top_of_the_lowest_path_found_that_passes_through_A_as_relaxed_eV": 2.13}, "r2SCAN_as_relaxed_by_sites_in_the_supercell_eV": {"90": 1.06, "240": 1.02, "90, for the larger cell's form and saddle": 1.06}, "structures": {"about": "The cells are the host's r²SCAN ones. The atoms are those within 4.5 Å of the guest, in Å from it, as r²SCAN relaxed them. The saddle needn't lie beside the lowest form.", "space_group": "P-3m1 (164)", "conventional_cell_ang": [[3.936, 0.0, 0.0], [-1.968, 3.408, 0.0], [0.0, 0.0, 6.124]], "supercell_ang": [[15.743, 0.0, 0.0], [-7.872, 13.634, 0.0], [0.0, 0.0, 18.372]], "lowest_form": ["S 0.00 0.00 0.00", "La -1.90 -1.10 1.69", "La -1.94 1.26 -1.61", "La 0.13 -2.31 -1.61", "O 2.44 1.37 0.46", "La 0.32 2.36 1.69", "La 2.21 -0.90 1.69", "La 2.07 1.20 -1.67", "O -1.85 -1.07 -2.27", "O -1.77 1.23 2.30", "O 0.18 -2.15 2.30", "O 0.08 2.38 -2.27", "O 2.11 -1.12 -2.26", "O 2.05 1.19 2.78", "O -3.81 0.08 0.04", "O -1.83 -3.34 0.04", "O -1.94 3.52 -0.02", "O 2.08 -3.45 -0.02", "O 1.99 4.02 -0.05"], "highest_saddle": ["S 0.00 0.00 0.00", "La -1.12 0.65 -2.23", "La 1.12 -0.65 2.23", "O -1.14 0.66 2.47", "O 1.14 -0.66 -2.47", "O -2.96 -0.45 -0.99", "O -1.09 2.79 -0.99", "O 1.09 -2.79 0.99", "O 2.96 0.45 0.99", "La -0.98 2.76 1.47", "La -2.88 -0.53 1.47", "La 0.99 -2.76 -1.47", "La 2.88 0.52 -1.47", "O 1.37 1.82 3.23", "O -0.89 -2.10 3.23", "O -1.37 -1.82 -3.23", "O 0.89 2.10 -3.23", "O -2.92 -2.78 0.89", "O 0.95 3.92 0.89", "O -0.95 -3.92 -0.89", "O 2.92 2.78 -0.89", "La -2.94 -2.77 -1.57", "La -0.93 -3.93 1.57", "La 2.94 2.77 1.57", "La 0.93 3.93 -1.57"]}, "notes_on_the_results": {"doubts": ["In r²SCAN a form with the displaced host atom further from the guest, or the host further rearranged, lies up to 1.2 eV below the lowest compact form. It isn't the zero here, so the barrier may be too low by that much, or the defect may break up before it travels.", "The lowest form's or the saddle's largest moves, in the smaller cell and then in HSE06, add up to over 0.8 Å, so HSE06's value is less sure."]}, "warnings_in_any_run_including_those_set_aside": {"cutoff_below_recommended": "The cutoff of 420 eV is below the recommended 500 eV.", "changed_spin": "The magnetic moment of an atom or the cell changed by 0.2 Bohr magnetons between two SCF runs.", "neb_end_point": "The first end point is at least 0.126 eV higher than another geometry on the same side of the energy maximum, so the barrier from this end point is underestimated.", "lost_moment": "An atom or the cell lost its initial magnetic moment."}, "run_times": ["a first look at one charge, with several r²SCAN relaxations side by side, in our DFT code (91 atoms): 1,050 s on 16 vCPUs (AMD EPYC).", "a stretch of the search, which is many r²SCAN relaxations and elastic bands, in our DFT code, 8 runs (91 to 241 atoms): 4,164 to 6,787 s each on 16 vCPUs (AMD EPYC).", "r²SCAN single point, in our DFT code, 2 runs (91 atoms): 34 to 41 s each on 16 vCPUs (AMD EPYC).", "r²SCAN single point, at the higher cutoff and on the finer mesh, in our DFT code, 5 runs (241 atoms): 156 to 191 s each on 16 vCPUs (AMD EPYC).", "relaxations in r²SCAN and then in HSE06, in our DFT code, 3 runs (91 atoms): 123 to 205 s each on 16 vCPUs (AMD EPYC).", "elastic bands in r²SCAN and then in HSE06, with their ends' relaxations, in our DFT code, 2 runs (91 atoms): 635 to 859 s each on 16 vCPUs (AMD EPYC).", "HSE06 single point, in our DFT code (91 atoms): 88 s on 16 vCPUs (AMD EPYC).", "r²SCAN single points that test a closed shell against spin-polarised states, in our DFT code, 3 runs (91 to 241 atoms): 94 to 362 s each on 16 vCPUs (AMD EPYC)."]}